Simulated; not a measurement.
{"formula": "BaCrO4", "space_group": "Pnma", "property": "the elastic constants, and the bulk, shear and Young's moduli", "method": {"name": "small strains, starting from the crystal as relaxed in LAK", "program": "VASP 6.6.1", "run_in": "LAK", "as_run": ["VASP strained the relaxed crystal, in LAK."], "in_general": "The cell is strained slightly along each independent direction, its atoms are relaxed, and the elastic constants are read from the stresses, in the ground state's own method and magnetic order. The moduli are Hill's means for a dense polycrystal at 0 K. They say how a perfect crystal gives at first, and nothing of when it yields or breaks. Our DFT code, VASP or ABINIT gives the forces and stresses, and our own scripts fit the constants to them. Outside our DFT code they also relax the atoms, and they correct VASP's stress for its cutoff."}, "notes": ["VASP strained the relaxed crystal, in LAK."], "caution": "Some of these results are doubtful; see the notes after them.", "structure": {"cell": {"a": 9.156, "b": 5.564, "c": 7.382}, "sites": [["Ba", "4c", 0.1836, 0.25, 0.1563], ["Cr", "4c", 0.0586, 0.25, 0.6939], ["O", "4c", 0.1834, 0.25, 0.5344], ["O", "4c", 0.3919, 0.25, 0.8864], ["O", "8d", 0.0815, 0.0094, 0.8221]], "relaxed_in": "LAK", "starting_structure": "a calculated one from the Materials Project"}, "values": {"bulk_modulus_in_GPa": 59, "shear_modulus_in_GPa": 19, "Young's_modulus_in_GPa": 52}, "notes_on_the_results": {"notes": ["Elastic constants in GPa (atoms relaxed under strains of about 1%, x along a and y in the plane of a and b): C₁₁ = 94.2, C₁₂ = 51.6, C₁₃ = 39.3, C₂₂ = 84.1, C₂₃ = 26.7, C₃₃ = 117, C₄₄ = 6.6, C₅₅ = 29.5, C₆₆ = 18.6.", "A polycrystal, by Hill's mean: bulk modulus 58.5 GPa, shear modulus 19.2 GPa, Young's modulus 52.0 GPa, Poisson's ratio 0.35. The crystal is so anisotropic that the mean is only a rough guide, since Reuss's and Voigt's bounds put the shear modulus between 15.7 and 22.8 GPa."]}, "run_times": {"this_calculation": ["The learned potential PET-OMat, finite-difference Hessian to precondition DFT's relaxation, 7 runs (24 atoms): 10 to 18 s each on 4 vCPUs (AMD EPYC), summing to 1.9 min.", "VASP, LAK relaxation in a fixed cell for the elastic constants, 7 runs (24 atoms, 48 k-points): from 11 min (4 steps) to 43 min (11 steps) on 16 vCPUs, summing to 3.2 h.", "Together these used 51 vCPU-hours."]}}